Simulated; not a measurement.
{"property": "core-level binding energies and their shifts (XPS)", "surface": "bare Mo(110)", "species": "C6H6 (benzene), adsorbed whole. 6 of its C are each bonded to 1 Mo of the surface.", "structure_from": "r²SCAN+rVV10 in our DFT code relaxed it, after a search with a learned potential. It's the lowest structure found in which the adsorbate stays whole, and its reactions, which may lead lower, weren't searched for. In that functional it lies at -2.80 eV from the clean slab and the free adsorbate.", "series": ["Core levels after adsorption of substituted benzenes on bare Mo(110), changing the substituent", "Core levels after adsorption of aromatic rings on bare Mo(110), changing the ring", "Core levels after adsorption of C6H6 on the close-packed faces of bare metals, changing the metal", "Core levels after adsorption of C6H6 on the metals, nitrides and oxides that meet in selective deposition, changing the surface"], "slab": "The slab was cut from the bulk crystal, with 4 atomic layers. The lowest 2 are held at the bulk's places. Here its cell has 64 Mo, 6 C and 6 H in all, on 1.12 nm², which makes 0.89 of the added species per nm².", "definition": "A binding energy is the energy that takes one electron out of that atom's core shell, with the other electrons relaxed and the nuclei held, as in the main line of an X-ray photoelectron spectrum (XPS). It counts from the Fermi level. For a shift from a gas, the clean face's work function is added. A shift is this line less the other, so that a positive one is a higher binding energy. Its initial-state part is the change in the depth of the shell's Kohn–Sham level without a hole, and its final-state part is the rest, which is negative where the hole is better screened. Satellites, multiplets and vibrations are left out.", "method": "Plane-wave PAW DFT in VASP 6.6.1, in r²SCAN, RPBE and PBEsol, all on that one structure, with a cutoff of 450 eV, real-space projectors, Gaussian smearing of 0.15 eV, a Γ-centred 3×3 mesh, and the Coulomb kernel cut off across the vacuum. The PAW files are Mo_sv, C and H. Each energy is the difference of two self-consistent total energies, with and without the hole (ΔSCF). The hole is spherical and has no spin, and the rest of the core is frozen. The runs have no spin. The electron goes to the Fermi level. Our own classical correction, for a charge and its mirror image with the calculated dipole, takes out the repulsion of the hole's periodic images. Charges are Bader's, from critic2, and count the hole's own. They're only a rough guide to a shift, since a hole makes its atom's basin swell, and the border between two atoms of one element moves easily. So a species' gain of Bader electrons overstates what the hole draws from the slab, most of all where its atom is bonded to the surface. A bond here is a distance within about 0.4 Å of the sum of two covalent radii.", "scale": "The calculation gives only differences, so each functional is made to match one measured line of each element, which no shift depends on: C 1s at 290.84 eV in CH4 gas (as given by Wang and Chong, 2025); Mo 3d5/2 at 227.9 eV from the Fermi level in molybdenum (as given by the X-Ray Data Booklet).", "known_errors": "Our lab check was on faces of metals, clean and with atoms or small molecules. r²SCAN missed 19 measured shifts of the substrate's own top atoms by 0.07 eV on average, or 20% of their mean size (RPBE by 0.06 eV and PBEsol by 0.06 eV), and by 0.1 at most, and had the right sign in 15 of the 15 of 0.2 eV or more. It missed 34 binding energies by 0.20 eV on average, or 0.05% (RPBE by 0.26 eV and PBEsol by 0.27 eV), and by 0.7 at most. In a change of those from one species or surface to another it missed by 0.29 eV, or 23% of the changes' mean size. That met our own marks. It had no case like this one, with such a species on this sort of substrate, so these values' errors may be larger. On the molecules by which we chose the PAW files, r²SCAN's shifts differed on average from those of all-electron PySCF, whose whole core relaxes, by 0.05 eV for C (1%; 10 molecules; 0.03 eV in the final-state part alone) and 0.17 eV for Mo (3%; 4 molecules; 0.04 eV in the final-state part alone). In tests on Al, Cu or Ru, a line moved by 0.02 eV on average and 0.07 at most with the holes twice as far apart, at the same coverage (6 holes, in PBEsol); by 0.01 eV on average and 0.02 at most with a finer k-mesh (6 holes, in PBEsol); by 0.04 eV on average and 0.14 at most with a cutoff of 600 eV and exact projectors (6 holes, in r²SCAN). At the top of a tall species the holes' distance moved one by 0.11 eV. No thicker slab of a metal was tested. No shift of a surface species from a free molecule was checked against measurements, and such a one also has the error of the face's vacuum level. The lines are for this coverage, and include the field of the species in the other cells. In three PBEsol tests outside metals, a quarter of the coverage moved a line by 0.14 to 0.37 eV, or 14 to 27% of the species' change to the vacuum level. A line also depends on its structure: bonds 0.02 Å shorter moved one molecule's Hf 4f by 0.22 eV.", "substrate": {"about": "Its own lines are of a hole in a supercell of 64 atoms of the bulk crystal, at the slab's calculated lattice. The scales' crystals have lattices of their own, so even a pure metal's line can differ a little from the one that sets its scale.", "binding_energy_eV": {"Mo 3d5/2": {"r²SCAN": 227.9, "RPBE": 227.9, "PBEsol": 227.9}}, "clean_face's_work_function_eV": {"r²SCAN": 4.63, "RPBE": 4.45, "PBEsol": 4.74}, "work_function_with_the_species_in_r²SCAN_eV": 3.93}, "lines": [{"line": "C 1s", "atom": "C1", "which_is": "C in C6H6, bonded to H and 2 C, and to Mo of the surface", "atoms_like_it_with_itself": 3, "bond_lengths_ang": {"H": [1.08], "C": [1.43, 1.46], "surface Mo": [2.21]}, "height_over_the_clean_face's_outermost_heavy_atom_ang": 2.3, "binding_energy_eV": {"r²SCAN": 283.96, "RPBE": 283.97, "PBEsol": 284.06}, "shifts": [{"from": "free C6H6's C bonded to H and 2 C", "eV": {"r²SCAN": -1.73, "RPBE": -1.81, "PBEsol": -1.61}, "initial-state_part_in_r²SCAN_eV": 1.21, "final-state_part_in_r²SCAN_eV": -2.94}], "in_r²SCAN": {"bader_charge_without_and_with_the_hole_e": [-0.15, -1.29], "species'_gain_of_bader_electrons_with_the_hole": 0.86, "correction_for_the_hole's_images_already_included_eV": 0.0}}, {"line": "C 1s", "atom": "C2", "which_is": "C in C6H6, bonded to H and 2 C, and to Mo of the surface", "atoms_like_it_with_itself": 3, "bond_lengths_ang": {"H": [1.09], "C": [1.43, 1.45], "surface Mo": [2.55]}, "height_over_the_clean_face's_outermost_heavy_atom_ang": 2.3, "binding_energy_eV": {"r²SCAN": 284.54, "RPBE": 284.53, "PBEsol": 284.63}, "shifts": [{"from": "free C6H6's C bonded to H and 2 C", "eV": {"r²SCAN": -1.14, "RPBE": -1.26, "PBEsol": -1.04}, "initial-state_part_in_r²SCAN_eV": 1.85, "final-state_part_in_r²SCAN_eV": -2.99}], "in_r²SCAN": {"bader_charge_without_and_with_the_hole_e": [-0.27, -1.25], "species'_gain_of_bader_electrons_with_the_hole": 0.83, "correction_for_the_hole's_images_already_included_eV": 0.0}}, {"line": "Mo 3d5/2", "atom": "Mo3", "which_is": "surface Mo bonded to 10 Mo, and to 2 C of the species", "atoms_like_it_with_itself": 2, "bond_lengths_ang": {"Mo": "2.72 to 3.16", "species C": [2.21, 2.55]}, "height_over_the_clean_face's_outermost_heavy_atom_ang": 0.1, "binding_energy_eV": {"r²SCAN": 227.77, "RPBE": 227.75, "PBEsol": 227.76}, "shifts": [{"from": "the substrate's own line", "eV": {"r²SCAN": -0.13, "RPBE": -0.14, "PBEsol": -0.14}, "initial-state_part_in_r²SCAN_eV": -0.03, "final-state_part_in_r²SCAN_eV": -0.1}], "in_r²SCAN": {"bader_charge_without_and_with_the_hole_e": [0.28, -0.18], "correction_for_the_hole's_images_already_included_eV": 0.0}}, {"line": "Mo 3d5/2", "atom": "Mo4", "which_is": "surface Mo bonded to 10 Mo, and to C of the species", "atoms_like_it_with_itself": 2, "bond_lengths_ang": {"Mo": "2.65 to 3.16", "species C": [2.47]}, "height_over_the_clean_face's_outermost_heavy_atom_ang": 0.0, "binding_energy_eV": {"r²SCAN": 227.69, "RPBE": 227.68, "PBEsol": 227.68}, "shifts": [{"from": "the substrate's own line", "eV": {"r²SCAN": -0.21, "RPBE": -0.22, "PBEsol": -0.22}, "initial-state_part_in_r²SCAN_eV": -0.1, "final-state_part_in_r²SCAN_eV": -0.11}], "in_r²SCAN": {"bader_charge_without_and_with_the_hole_e": [0.1, -0.34], "range_of_the_like_atoms'_initial-state_shifts_from_this_one_eV": [0.0, 0.18], "correction_for_the_hole's_images_already_included_eV": 0.0}}], "agreement_of_the_functionals": {"shifts_whose_sign_they_agree_on": 4, "shifts_whose_sign_they_disagree_on": 0, "their_mean_span": "0.11 eV, or 14% of the shifts' mean size"}, "clean_face's_top_atoms'_binding_energies_in_r²SCAN_eV": ["Mo bonded to 10 Mo, 0.0 Å deep: 227.71", "Mo bonded to 14 Mo, 2.1 Å deep: 228.03"], "structure": {"about": "In Å, with z along the outward normal. The atoms with lines are numbered, and the rest of the species and the slab's nearest atoms follow.", "cell_ang": [[10.891, 0.0, 0.0], [-3.63, 10.268, 0.0], [0.0, 0.0, 20.0]], "atoms": ["C1 0.00 0.00 0.00", "C2 -1.17 0.81 0.00", "Mo3 0.05 0.34 -2.18", "Mo4 1.03 -2.27 -2.25", "C -0.16 -1.42 -0.26", "C -1.45 -2.05 0.00", "C -2.61 -1.22 0.00", "C -2.50 0.22 0.06", "H -1.08 1.84 0.34", "H 0.92 0.37 0.45", "H 0.72 -2.05 -0.01", "H -1.49 -3.04 0.45", "H -3.55 -1.65 0.33", "H -3.29 0.79 0.53", "Mo -2.69 0.36 -2.12", "Mo -1.76 -2.21 -2.18", "Mo 1.87 -4.79 -2.26", "Mo 1.87 -0.94 -4.39", "Mo 0.06 -3.51 -4.39", "Mo 3.69 -2.23 -2.26", "Mo -0.85 -0.94 -4.41", "Mo -0.86 2.92 -2.27", "Mo 0.98 1.63 -4.41", "Mo 2.80 0.34 -2.27", "Mo 6.40 -2.22 -2.27", "Mo 2.79 -3.51 -4.41", "Mo -1.74 1.62 -4.40", "Mo -0.84 -4.81 -2.27", "Mo 1.89 2.91 -2.27", "Mo 5.48 0.35 -2.28", "Mo 0.04 -7.34 -2.28"]}, "run_times": ["the ground state of a slab in VASP, in PBEsol and then RPBE and then r²SCAN (76 atoms): 2,464 s on 16 vCPUs (AMD EPYC).", "a core hole of a slab in VASP, in PBEsol and then RPBE and then r²SCAN, 4 runs (76 atoms): 1,620 to 3,000 s each on 16 vCPUs (AMD EPYC, Intel Xeon)."]}